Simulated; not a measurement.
{"series": "GaN with 4 Sr on cation sites and 4 X on cation sites, in a cell of 48 formula units, stress-free", "what_changes": "the element X", "about": "These values are gathered from the members' own records, and the series may have further members that aren't given here. A pair of members is compared in the methods that have both. The methods disagree on it if two put it in opposite orders, each by more than any stated margin, and it's otherwise too close to tell if one is within that margin. Signs are counted likewise. A percentage is null where the mean size is within the margin. Agreement between methods doesn't show that they're right.", "quantities": [{"quantity": "the wurtzite phase's gap, in eV", "methods_and_checks": ["DFT, from structures that the learned potential PET-MAD proposed. Each semilocal functional has its own relaxations, and any other method is a single point on those of r²SCAN+rVV10. The gap counts a defect's level. The nearest checks against measurements follow. The HSE06 gap, against AlScN, AlBN, AlYN and ZnMgO films: 12% off on 13 values (mark 10%); the changes are 39% off; 7 of 8 go the right way. This missed our marks."], "members": [{"member": "Ti", "r²SCAN+rVV10": 1.86, "r²SCAN": 1.86, "PBEsol": 1.46, "LDA": 1.57, "HSE06": 2.78}, {"member": "Zr", "r²SCAN+rVV10": 1.77, "r²SCAN": 1.76, "PBEsol": 1.35, "LDA": 1.53, "HSE06": 2.65}, {"member": "Hf", "r²SCAN+rVV10": 1.75, "r²SCAN": 1.75, "PBEsol": 1.33, "LDA": 1.51, "HSE06": 2.64}, {"member": "Si", "r²SCAN+rVV10": 1.74, "r²SCAN": 1.73, "PBEsol": 1.29, "LDA": 1.49, "HSE06": 2.66}, {"member": "Ge", "r²SCAN+rVV10": 1.48, "r²SCAN": 1.46, "PBEsol": 1.05, "LDA": 1.24, "HSE06": 2.4}, {"member": "Sn", "r²SCAN+rVV10": 1.25, "r²SCAN": 1.24, "PBEsol": 0.84, "LDA": 1.0, "HSE06": 2.14}], "agreement": {"margin": 0.03, "all methods": {"on_each_member's_sign": {"agree": 6, "disagree": 0}, "on_each_pair's_order": {"agree": 12, "disagree": 0, "too_close_to_tell": 3}}, "r²SCAN against r²SCAN+rVV10": {"on_each_member's_sign": {"agree": 6, "disagree": 0}, "on_each_pair's_order": {"agree": 12, "disagree": 0, "too_close_to_tell": 3}, "mean_difference": -0.00833, "mean_absolute_difference_as_percent_of_the_mean_size": 0.5, "mean_absolute_difference_in_changes_between_members_as_percent_of_their_mean_size": 3.3}, "PBEsol against r²SCAN+rVV10": {"on_each_member's_sign": {"agree": 6, "disagree": 0}, "on_each_pair's_order": {"agree": 12, "disagree": 0, "too_close_to_tell": 3}, "mean_difference": -0.422, "mean_absolute_difference_as_percent_of_the_mean_size": 25.7, "mean_absolute_difference_in_changes_between_members_as_percent_of_their_mean_size": 7.9}, "LDA against r²SCAN+rVV10": {"on_each_member's_sign": {"agree": 6, "disagree": 0}, "on_each_pair's_order": {"agree": 12, "disagree": 0, "too_close_to_tell": 3}, "mean_difference": -0.252, "mean_absolute_difference_as_percent_of_the_mean_size": 15.3, "mean_absolute_difference_in_changes_between_members_as_percent_of_their_mean_size": 7.4}, "HSE06 against r²SCAN+rVV10": {"on_each_member's_sign": {"agree": 6, "disagree": 0}, "on_each_pair's_order": {"agree": 12, "disagree": 0, "too_close_to_tell": 3}, "mean_difference": 0.903, "mean_absolute_difference_as_percent_of_the_mean_size": 55.0, "mean_absolute_difference_in_changes_between_members_as_percent_of_their_mean_size": 8.1}}}, {"quantity": "the barrier to uniform reversal by the layered hexagonal structure, in meV per formula unit", "methods_and_checks": ["DFT, from structures that the learned potential PET-MAD proposed. Each semilocal functional has its own relaxations, and any other method is a single point on those of r²SCAN+rVV10. A barrier is its top over the starting state, so it leaves out the larger climb from any lower structure on the way. Barriers have no measured values. The nearest checks against measurements follow, for r²SCAN+rVV10. The steepest slope of a uniform reversal's energy against its polarisation, in stress-free cells, against alloy films' coercive fields: 4.0 times as large on 9 values (mark 50%). This missed our marks. In clamped AlScN it's 6 times. Films switch by nuclei and moving walls. That slope's relative changes, against those of coercive fields: the changes are 39% off; 12 of 14 go the right way. This met our marks."], "members": [{"member": "Ti", "r²SCAN+rVV10": 395.4, "r²SCAN": 402.7, "PBEsol": 364.6, "LDA": 376.5, "HSE06": 401.4}, {"member": "Zr", "r²SCAN+rVV10": 383.1, "r²SCAN": 389.2, "PBEsol": 353.7, "LDA": 366.3, "HSE06": 385.9}, {"member": "Hf", "r²SCAN+rVV10": 384.1, "r²SCAN": 390.6, "PBEsol": 355.4, "LDA": 368.2, "HSE06": 387.2}, {"member": "Si", "r²SCAN+rVV10": 459.3, "r²SCAN": 465.3, "PBEsol": 422.6, "LDA": 437.9, "HSE06": 462.3}, {"member": "Ge", "r²SCAN+rVV10": 455.2, "r²SCAN": 462.3, "PBEsol": 422.3, "LDA": 437.7, "HSE06": 461.4}, {"member": "Sn", "r²SCAN+rVV10": 423.2, "r²SCAN": 429.1, "PBEsol": 396.1, "LDA": 410.7, "HSE06": 428.7}], "agreement": {"margin": 2.0, "all methods": {"on_each_member's_sign": {"agree": 6, "disagree": 0}, "on_each_pair's_order": {"agree": 13, "disagree": 0, "too_close_to_tell": 2}}, "r²SCAN against r²SCAN+rVV10": {"on_each_member's_sign": {"agree": 6, "disagree": 0}, "on_each_pair's_order": {"agree": 14, "disagree": 0, "too_close_to_tell": 1}, "mean_difference": 6.48, "mean_absolute_difference_as_percent_of_the_mean_size": 1.6, "mean_absolute_difference_in_changes_between_members_as_percent_of_their_mean_size": 1.7}, "PBEsol against r²SCAN+rVV10": {"on_each_member's_sign": {"agree": 6, "disagree": 0}, "on_each_pair's_order": {"agree": 13, "disagree": 0, "too_close_to_tell": 2}, "mean_difference": -30.9, "mean_absolute_difference_as_percent_of_the_mean_size": 7.4, "mean_absolute_difference_in_changes_between_members_as_percent_of_their_mean_size": 10.0}, "LDA against r²SCAN+rVV10": {"on_each_member's_sign": {"agree": 6, "disagree": 0}, "on_each_pair's_order": {"agree": 13, "disagree": 0, "too_close_to_tell": 2}, "mean_difference": -17.2, "mean_absolute_difference_as_percent_of_the_mean_size": 4.1, "mean_absolute_difference_in_changes_between_members_as_percent_of_their_mean_size": 8.7}, "HSE06 against r²SCAN+rVV10": {"on_each_member's_sign": {"agree": 6, "disagree": 0}, "on_each_pair's_order": {"agree": 13, "disagree": 0, "too_close_to_tell": 2}, "mean_difference": 4.43, "mean_absolute_difference_as_percent_of_the_mean_size": 1.1, "mean_absolute_difference_in_changes_between_members_as_percent_of_their_mean_size": 4.6}}}, {"quantity": "the barrier on the lowest free path found, in meV per formula unit", "methods_and_checks": ["DFT, from structures that the learned potential PET-MAD proposed. Each semilocal functional has its own relaxations, and any other method is a single point on those of r²SCAN+rVV10. A barrier is its top over the starting state, so it leaves out the larger climb from any lower structure on the way. On a free path the rows of atoms needn't reverse in step, so its barrier depends on the cell's size. The main method is r²SCAN+rVV10. The other methods have only the saddle that is highest in the main one. Barriers have no measured values. The nearest checks against measurements follow, for r²SCAN+rVV10. The steepest slope of a uniform reversal's energy against its polarisation, in stress-free cells, against alloy films' coercive fields: 4.0 times as large on 9 values (mark 50%). This missed our marks. In clamped AlScN it's 6 times. Films switch by nuclei and moving walls. That slope's relative changes, against those of coercive fields: the changes are 39% off; 12 of 14 go the right way. This met our marks."], "members": [{"member": "Ti", "note": "Its own record lists a doubt. ", "r²SCAN+rVV10": 87.9, "r²SCAN": 83.9, "PBEsol": 81.5, "LDA": 86.9, "HSE06": 81.3}, {"member": "Zr", "r²SCAN+rVV10": 93.4, "r²SCAN": 88.3, "PBEsol": 86.6, "LDA": 92.6, "HSE06": 84.9}, {"member": "Hf", "r²SCAN+rVV10": 87.9, "r²SCAN": 84.8, "PBEsol": 81.6, "LDA": 86.2, "HSE06": 83.2}, {"member": "Si", "r²SCAN+rVV10": 92.1, "r²SCAN": 87.2, "PBEsol": 85.8, "LDA": 91.5, "HSE06": 84.1}, {"member": "Ge", "r²SCAN+rVV10": 89.2, "r²SCAN": 84.0, "PBEsol": 83.6, "LDA": 89.5, "HSE06": 81.1}, {"member": "Sn", "r²SCAN+rVV10": 92.9, "r²SCAN": 88.8, "PBEsol": 87.2, "LDA": 92.4, "HSE06": 86.3}], "agreement": {"margin": 2.0, "all methods": {"on_each_member's_sign": {"agree": 6, "disagree": 0}, "on_each_pair's_order": {"agree": 6, "disagree": 1, "too_close_to_tell": 8}}, "r²SCAN against r²SCAN+rVV10": {"on_each_member's_sign": {"agree": 6, "disagree": 0}, "on_each_pair's_order": {"agree": 9, "disagree": 0, "too_close_to_tell": 6}, "mean_difference": -4.4, "mean_absolute_difference_as_percent_of_the_mean_size": 4.9, "mean_absolute_difference_in_changes_between_members_as_percent_of_their_mean_size": 32.2}, "PBEsol against r²SCAN+rVV10": {"on_each_member's_sign": {"agree": 6, "disagree": 0}, "on_each_pair's_order": {"agree": 9, "disagree": 0, "too_close_to_tell": 6}, "mean_difference": -6.18, "mean_absolute_difference_as_percent_of_the_mean_size": 6.8, "mean_absolute_difference_in_changes_between_members_as_percent_of_their_mean_size": 17.8}, "LDA against r²SCAN+rVV10": {"on_each_member's_sign": {"agree": 6, "disagree": 0}, "on_each_pair's_order": {"agree": 8, "disagree": 0, "too_close_to_tell": 7}, "mean_difference": -0.717, "mean_absolute_difference_as_percent_of_the_mean_size": 0.9, "mean_absolute_difference_in_changes_between_members_as_percent_of_their_mean_size": 25.8}, "HSE06 against r²SCAN+rVV10": {"on_each_member's_sign": {"agree": 6, "disagree": 0}, "on_each_pair's_order": {"agree": 7, "disagree": 0, "too_close_to_tell": 8}, "mean_difference": -7.08, "mean_absolute_difference_as_percent_of_the_mean_size": 7.8, "mean_absolute_difference_in_changes_between_members_as_percent_of_their_mean_size": 54.8}}}, {"quantity": "the polarisation that reverses by the layered hexagonal structure, in μC/cm²", "methods_and_checks": ["DFT, from structures that the learned potential PET-MAD proposed. Each semilocal functional has its own relaxations, and any other method is a single point on those of r²SCAN+rVV10. The nearest checks against measurements follow, for r²SCAN+rVV10. The polarisation, against the remanent one of AlScN, AlBN, AlYN, AlGdN, GaScN and ZnMgO films: 7% off on 15 values (mark 10%); the changes are 37% off; 6 of 6 go the right way. This met our marks."], "members": [{"member": "Ti", "r²SCAN+rVV10": 126.9, "r²SCAN": 126.4, "PBEsol": 126.6, "LDA": 129.1}, {"member": "Zr", "r²SCAN+rVV10": 122.9, "r²SCAN": 122.4, "PBEsol": 122.7, "LDA": 125.0}, {"member": "Hf", "r²SCAN+rVV10": 123.3, "r²SCAN": 122.7, "PBEsol": 123.0, "LDA": 125.4}, {"member": "Si", "r²SCAN+rVV10": 131.2, "r²SCAN": 130.5, "PBEsol": 130.7, "LDA": 133.3}, {"member": "Ge", "r²SCAN+rVV10": 129.7, "r²SCAN": 129.1, "PBEsol": 129.2, "LDA": 131.8}, {"member": "Sn", "r²SCAN+rVV10": 125.2, "r²SCAN": 124.5, "PBEsol": 124.8, "LDA": 127.4}], "agreement": {"margin": 0.3, "all methods": {"on_each_member's_sign": {"agree": 6, "disagree": 0}, "on_each_pair's_order": {"agree": 14, "disagree": 0, "too_close_to_tell": 1}}, "r²SCAN against r²SCAN+rVV10": {"on_each_member's_sign": {"agree": 6, "disagree": 0}, "on_each_pair's_order": {"agree": 14, "disagree": 0, "too_close_to_tell": 1}, "mean_difference": -0.6, "mean_absolute_difference_as_percent_of_the_mean_size": 0.5, "mean_absolute_difference_in_changes_between_members_as_percent_of_their_mean_size": 2.6}, "PBEsol against r²SCAN+rVV10": {"on_each_member's_sign": {"agree": 6, "disagree": 0}, "on_each_pair's_order": {"agree": 14, "disagree": 0, "too_close_to_tell": 1}, "mean_difference": -0.367, "mean_absolute_difference_as_percent_of_the_mean_size": 0.3, "mean_absolute_difference_in_changes_between_members_as_percent_of_their_mean_size": 3.5}, "LDA against r²SCAN+rVV10": {"on_each_member's_sign": {"agree": 6, "disagree": 0}, "on_each_pair's_order": {"agree": 15, "disagree": 0}, "mean_difference": 2.13, "mean_absolute_difference_as_percent_of_the_mean_size": 1.7, "mean_absolute_difference_in_changes_between_members_as_percent_of_their_mean_size": 1.3}}}]}